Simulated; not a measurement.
{"formula": "Au3In2Bi", "space_group": "Cmcm", "property": "band gap", "method": {"name": "HSE06, without phonons or spin–orbit coupling, but for the values that name the coupling", "program": "dft", "known_error": "In our tests HSE06 closed several narrow gaps, of up to 0.3 eV, and an optical one of 0.75 eV. A zero can also be false where the real crystal has a lower symmetry."}, "structure": {"cell": {"a": 13.283, "b": 7.593, "c": 5.596}, "sites": [["Au", "4a", 0, 0, 0], ["Au", "8e", 0.3207, 0, 0], ["In", "8g", 0.1629, 0.1704, 0.25], ["Bi", "4c", 0, 0.6626, 0.25]], "relaxed_in": "r²SCAN", "starting_structure": "a guess, made by putting other elements into another crystal's structure, and relaxing or resizing it with learned potentials"}, "values": {"band_gap_eV": 0.0, "band_gap_with_spin_orbit_eV": 0.0}, "ground_state": {"method": "r²SCAN", "program": "dft", "energy_above_hull_meV_per_atom": 4, "band_gap_eV": 0.0, "band_gap_with_spin_orbit_eV": 0.0, "magnetic_order": "none"}, "notes_on_the_results": {"notes": ["When HSE06 is made self-consistent with spin–orbit coupling, there is still no gap."]}, "run_times": {"this_property": ["HSE06 single point with band energies (12 atoms, 48 k-points, bands at 11 k-points): 45 s on 16 vCPUs (AMD EPYC).", "r²SCAN+SOC single point with band energies (12 atoms, 90 k-points, with a search for the band edges over many further k-points): 48 s on 16 vCPUs (AMD EPYC).", "HSE06+SOC single point with band energies (12 atoms, 48 k-points, bands at 3 k-points): 3.0 min on 32 vCPUs (AMD EPYC).", "Together these used 2.0 vCPU-hours."]}}